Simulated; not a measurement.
{"formula": "LuVO4", "space_group": "I4_1/amd", "property": "the electronic and static permittivities, Born charges and optical vibrations at Γ", "method": {"name": "the dielectric response, starting from the crystal as relaxed in PBE+D3", "program": "our DFT code", "run_in": "PBE+D3", "as_run": ["Our DFT code calculated the response to a field and the vibrations at Γ by perturbation theory in PBE+D3, for the relaxed crystal."], "by_quantity": ["birefringence: PBE+D3, of the electrons alone, at long wavelengths; in size", "refractive index: PBE+D3, of the electrons alone, at long wavelengths"], "in_general": "Perturbation theory gives the electronic permittivity and, except in most magnets, the Born charges. Where it can't take the ground state's functional, another stands in. Harmonic vibrations give the ions' part. Against measurements, r²SCAN's electronic permittivity was typically 5% off (HSE06's 2%), at worst 31% high or 66% low, and the top frequency 3%. Across 120 crystals, r²SCAN's static permittivity was typically 4% off below 20, and 21% above. Our DFT code gives the electrons' response and force constants. A repeat uses VASP. Our own scripts take slopes where runs give only forces or Berry phases, impose symmetry and sum rules, find the modes, and apply Gonze and Lee's formulas."}, "notes": ["Our DFT code calculated the response to a field and the vibrations at Γ by perturbation theory in PBE+D3, for the relaxed crystal."], "structure": {"origin_choice": 2, "cell": {"a": 7.041, "c": 6.232}, "sites": [["Lu", "4a", 0, 0.75, 0.125], ["V", "4b", 0, 0.25, 0.375], ["O", "16h", 0, 0.0625, 0.1997]], "relaxed_in": "PBE+D3", "starting_structure": "a measured one from the Crystallography Open Database"}, "values": {"electronic_permittivity": 4.41, "static_permittivity": 12.4, "refractive_index": 2.099, "birefringence": 0.19, "lowest_optical_vibration_at_Γ_in_cm⁻¹": 89, "highest_vibration_at_Γ_without_the_longitudinal_shift_in_cm⁻¹": 898, "highest_vibration_at_Γ_with_the_longitudinal_shift_in_cm⁻¹": 944}, "notes_on_the_results": {"notes": ["Electronic permittivity ε∞, with the ions held: 4.14 in the plane of a and b and 4.95 along c, with a mean of 4.41. Well below the gap and above the vibrations, the mean gives a refractive index of 2.099, and the birefringence is 0.190, with the higher index for a field along c.", "Born charges in e, as means over directions: Lu +4.37, V +3.79 (principal values +3.36, +3.36 and +4.65), O −2.04 (principal values −3.89, −1.45 and −0.78).", "Static permittivity, with the ions free and the cell held: 9.98 in the plane of a and b and 17.3 along c, with a mean of 12.4. Of the 8.00 that the ions add to the mean, 3.51 comes from the vibration at 181 cm⁻¹ (kinetic energy 50% O, 37% Lu and 12% V), 2.29 from that at 175 cm⁻¹ (36% O, 33% Lu and 31% V) and 1.02 from that at 781 cm⁻¹ (68% O and 32% V). The polar vibrations' mean frequency, weighted by what each adds and taken over inverse squares, is 202 cm⁻¹.", "Optical vibrations at Γ, without the longitudinal shift, run from 89 to 898 cm⁻¹, and number 33. The lowest one's kinetic energy is 100% O, and the highest one's 100% O. With the field that a long polar wave brings, the highest frequency in any direction is 944 cm⁻¹, and that vibration's kinetic energy is 67% O and 33% V."]}, "run_times": {"this_calculation": ["Our DFT code, PBE+D3 DFPT Γ-point phonons, permittivity and Born charges with their ground state (12 atoms, 5×5×5 k-mesh, 6×6×6 k-mesh for the field's response in a reduced basis): 3.7 min on 16 vCPUs (Intel Xeon)."]}}